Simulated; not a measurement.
{"formula": "Rb3PbPu3Se8", "space_group": "R-3m", "property": "electric field gradients and quadrupole couplings", "method": {"name": "r²SCAN+rVV10", "program": "dft", "known_error": "In our tests on 74 crystals, none a known magnet or with a U, 83 quadrupole couplings lay typically 10% from the measured ones, but small ones can be far off, and in four salts with nearly degenerate d orbitals Fe's Mössbauer splittings were mostly 1.6 to 3 times too large."}, "notes": ["The gradients are for atoms at rest. Vzz is the tensor's principal value of largest size. A coupling is the size of eQVzz/h, for the isotope's tabulated quadrupole moment Q (Stone, IAEA, INDC(NDS)-0833, 2021). A site's number counts its element's sites in the structure's order.", "Spin–orbit coupling is left out, which can move the gradients at and beside Pb and Pu. In our tests it moved some heavy elements' by next to nothing, and Bi's in Bi₂Se₃ by over half.", "We haven't compared a gradient at Pb with measurement, so the known error doesn't cover it.", "The remaining notes are on the crystal's structure and ground state.", "A partly filled 5f shell has several states in r²SCAN, and a calculation can end in one that is up to 0.1 eV per atom above the lowest, with another gap and another ranking of the magnetic orders.", "r²SCAN puts the filled 5f levels of plutonium too high and the empty ones too low, which can close a gap, and then makes its magnetic order unreliable.", "r²SCAN+rVV10 can give a metal moments that are too large, or that the real one lacks, and can choose the wrong order."], "caution": "Some of these results are doubtful; see the notes after them.", "structure": {"cell": {"a": 8.524, "c": 23.514}, "sites": [["Rb", "9d", 0.5, 0, 0.5], ["Pb", "3a", 0, 0, 0], ["Pu", "9e", 0.5, 0, 0], ["Se", "6c", 0, 0, 0.2674], ["Se", "18h", 0.1559, 0.8441, 0.6005]], "relaxed_in": "r²SCAN+rVV10", "starting_structure": "a calculated one from the Alexandria database"}, "values": {"sites": {"Rb": {"Vzz_1e21_V_per_m2": -3.96, "asymmetry": 0.93, "isotope": "87Rb", "quadrupole_coupling_size_MHz": 12.8, "highest_NQR_line_MHz": 7.26}, "Pb": {"Vzz_1e21_V_per_m2": -1.71, "asymmetry": 0.36}, "Pu": {"Vzz_1e21_V_per_m2": null}, "Se1": {"Vzz_1e21_V_per_m2": 0.68, "asymmetry": 0.18}, "Se2": {"Vzz_1e21_V_per_m2": 7.16, "asymmetry": 0.04}}}, "ground_state": {"method": "r²SCAN+rVV10", "program": "dft", "energy_above_hull_meV_per_atom": 32, "magnetic_order": "ferromagnetic", "kind_of_order_is_decided_in_this_method": false}, "notes_on_the_results": {"notes": ["In 10²¹ V/m², Vzz comes out as +16.7 (asymmetry 0.63) at Pu. That isn't given as a value, since the f shell may be partly filled, and this calculation can't be relied on for which of its orbitals are filled.", "At Pb, Se1 and Se2, a coarser mesh of k-points may change the gradient by up to a quarter, or by 0.04 × 10²¹ V/m² where it is small.", "The gradients are those of the magnetic state, whose order, uneven filling of the orbitals or slight distortion can give a site a gradient or an asymmetry that the structure's symmetry forbids. Where it makes a site's atoms differ, the largest is given. Vzz runs from −3.96 to −3.84 at Rb, from +14.9 to +16.7 at Pu and from +6.02 to +7.16 at Se2. An NQR line leaves out the hyperfine field of that order, which would split it.", "Where the asymmetry is near 1, Vzz's sign and axis say little.", "The remaining notes are on the crystal's structure and ground state.", "The ground state's moments on plutonium are the spins alone, without the orbital moments that spin–orbit coupling brings. The real moments on plutonium, and their order, may be quite different, or they may vanish.", "The magnetic order is undecided, since the lowest states are too close to rank with confidence.", "A distortion to a lower symmetry strains the crystal by up to 0.7% and shifts atoms by up to 0.02 Å, which is averaged out in the structure that is given.", "Spin–orbit coupling takes the ground state's density of states at the Fermi level from 0.59 to 0.85 per eV per atom. So large a change may come from a sharp peak, and is then unreliable."]}, "run_times": {"this_property": ["r²SCAN+rVV10 single point with electric field gradients, with its SCF unconverged, 4 runs (15 atoms, spin-polarised): from 16 min (192 k-points) to 42 min (400 k-points) on 16 vCPUs (Intel Xeon), summing to 1.8 h.", "r²SCAN+rVV10 single point with electric field gradients, 2 runs (15 atoms, spin-polarised): 11 min (192 k-points) and 32 min (400 k-points) on 32 vCPUs.", "Together these used 52 vCPU-hours."]}}